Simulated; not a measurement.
{"material": "amorphous Ti₀.₉Si₀.₁O₂ on Si₃Ge", "family": "amorphous insulators on silicon, germanium and other cubic channels", "design": {"channel": "Si3Ge", "host": "Ti", "guest": "Si", "share": 0.1, "nitrogen": 0}, "what": "one periodic stack of amorphous Ti₀.₉Si₀.₁O₂ and Si₃Ge(001), with two interfaces", "formula": "Ti36Ge24O96Si68", "method": "A stack is periodic, with two abrupt interfaces on Si₃Ge(001), and has no native oxide, interlayer, hydrogen or fixed charge. The insulator has just enough extra anions to take the electrons of the faces' cut bonds. The channel is an unstrained, ordered cell of eight atoms, and not a random alloy. The insulator was melted and quenched between the faces by the learned potential PET-MAD, with every mass set to 25 u, under restraints that keep the channel whole, its back bonds free of anions, the anions apart and the film unpolarised. Then r²SCAN relaxed it for up to about eight steps at one k-point, with the channel's inner planes held, and lined up the two sides by the potentials at their atoms. The insulator's edges are medians over 6 cells of the glass alone, which PET-MAD quenched and r²SCAN relaxed. They are from PBE0 with 1/ε∞ of exact exchange, in one snapshot of PET-MAD's zero-point and 300 K vibrations. The channel's edges are HSE06's at r²SCAN's lattice, with the valence edge raised as spin–orbit coupling raises r²SCAN's. The code is our DFT code, but for the channel's lattice and spin–orbit shift and the glass's ε∞, which are VASP's.", "check_against_measurements": {"summary": "This method failed its check, against internal photoemission from one group on 12 channels and photoemission from seven groups on silicon. Between channels, a change in the insulator's conduction edge over the channel's valence edge was 0.68 eV off (root mean square), where 0.5 was allowed and predicting no change gives 0.70. A change of insulator was 0.69 eV off for electrons, against 0.64, and 0.87 for holes, against 0.92. Without silica, both were about twice as far off as predicting no change. Against internal photoemission, the conduction edges of insulators other than silica lay 0.5 eV too low on silicon, on average, and 0.5 eV too high on germanium. Barriers for holes were 0.7 eV too high on average, and Al₂O₃'s and HfO₂'s on silicon 0.9 to 2.3 eV too high. Nine of the alloy channels weren't compared, SiGe among them. The channel's gap, which the barrier for electrons subtracts, is unchecked, as are the density, the permittivity and the bonds.", "properties": {}}, "caveats": ["The potential feels no long-range field, and it sets where the ions near the interface end up, and so the interface's dipole. Melting eight pairs again in r²SCAN moved their mean barriers by up to 0.7 eV, and the standard errors leave that out.", "A stack has a gap if r²SCAN gives it over 0.3 eV at its one k-point. The others are averaged in, and the mean is unsound if they are the majority.", "By our own rule, a cell is partly crystallised if its cations' strongest Bragg peak is over half a perfect crystal's. Glassy ones have 0.15 to 0.4 of it, and some lie between.", "The hybrid's gaps of these glasses can miss those of real films by about 2 eV either way. Silica's is 9.9 eV against a measured 8.9 (Afanas'ev and Stesmans, 2000)."], "against_photoemission": "This very pair wasn't compared. In the check's TiO₂ on Si, the barrier for holes is 1.13 eV above one group's measured value. This design may miss by another amount.", "this_stack": {"electron_barrier_ev": 0.272, "hole_barrier_ev": 3.814, "r2scan_gap_at_one_k_point_ev": 0.211}, "mean_of_all_stacks": {"electron_barrier_ev": 0.459, "hole_barrier_ev": 3.626, "percent_with_a_gap": 50.0}, "partly_crystallised": false, "strongest_bragg_peak_of_the_cations": 0.407, "mean_atom_of_the_channel_faces": {"bonds_to_insulator_anions": 2.062, "bonds_to_insulator_cations": 0.125, "bonds_along_the_face": 0.0, "share_with_under_four_bonds": 0.0}, "largest_force_left_ev_angstrom": 0.105, "quench_ps": 14.1, "structure_from_learned_potential": {"lattice_angstrom": [[10.99, 0.0, 0.0], [0.0, 10.99, 0.0], [0.0, 0.0, 32.229]], "sites_fractional": [["Si", 0.0215, 0.0232, 0.4282], ["Si", 0.2291, 0.2256, 0.4297], ["Si", 0.9758, 0.4809, 0.4274], ["Si", 0.2776, 0.7782, 0.421], ["Si", 0.4868, 0.9725, 0.4228], ["Si", 0.7662, 0.2796, 0.4343], ["Si", 0.5114, 0.5295, 0.4278], ["Si", 0.7309, 0.7166, 0.4258], ["Ge", 0.122, 0.3699, 0.3869], ["Si", 0.3781, 0.1268, 0.3865], ["Ge", 0.1215, 0.8792, 0.3837], ["Si", 0.3809, 0.6316, 0.3814], ["Ge", 0.6201, 0.3753, 0.3884], ["Si", 0.8732, 0.1334, 0.3893], ["Ge", 0.6284, 0.864, 0.3826], ["Si", 0.8743, 0.6191, 0.3831], ["Si", 0.997, 0.2485, 0.3422], ["Ge", 0.2527, 0.0044, 0.3409], ["Si", 0.998, 0.7486, 0.3419], ["Ge", 0.2494, 0.4995, 0.3426], ["Si", 0.4999, 0.2505, 0.343], ["Ge", 0.7541, 0.0036, 0.3433], ["Si", 0.5013, 0.7497, 0.3383], ["Ge", 0.7466, 0.4961, 0.341], ["Si", 0.1236, 0.1264, 0.2984], ["Si", 0.3764, 0.3736, 0.2984], ["Si", 0.1236, 0.6264, 0.2984], ["Si", 0.3764, 0.8736, 0.2984], ["Si", 0.6236, 0.1264, 0.2984], ["Si", 0.8764, 0.3736, 0.2984], ["Si", 0.6236, 0.6264, 0.2984], ["Si", 0.8764, 0.8736, 0.2984], ["Si", 0.9986, 0.0014, 0.2567], ["Si", 0.2514, 0.2486, 0.2567], ["Si", 0.9986, 0.5014, 0.2567], ["Si", 0.2514, 0.7486, 0.2567], ["Si", 0.4986, 0.0014, 0.2567], ["Si", 0.7514, 0.2486, 0.2567], ["Si", 0.4986, 0.5014, 0.2567], ["Si", 0.7514, 0.7486, 0.2567], ["Ge", 0.1236, 0.3736, 0.2141], ["Si", 0.3764, 0.1264, 0.2141], ["Ge", 0.1236, 0.8736, 0.2141], ["Si", 0.3764, 0.6264, 0.2141], ["Ge", 0.6236, 0.3736, 0.2141], ["Si", 0.8764, 0.1264, 0.2141], ["Ge", 0.6236, 0.8736, 0.2141], ["Si", 0.8764, 0.6264, 0.2141], ["Si", 0.9986, 0.2486, 0.1705], ["Ge", 0.2514, 0.0014, 0.1705], ["Si", 0.9986, 0.7486, 0.1705], ["Ge", 0.2514, 0.5014, 0.1705], ["Si", 0.4986, 0.2486, 0.1705], ["Ge", 0.7514, 0.0014, 0.1705], ["Si", 0.4986, 0.7486, 0.1705], ["Ge", 0.7514, 0.5014, 0.1705], ["Si", 0.1236, 0.1264, 0.1279], ["Si", 0.3764, 0.3736, 0.1279], ["Si", 0.1236, 0.6264, 0.1279], ["Si", 0.3764, 0.8736, 0.1279], ["Si", 0.6236, 0.1264, 0.1279], ["Si", 0.8764, 0.3736, 0.1279], ["Si", 0.6236, 0.6264, 0.1279], ["Si", 0.8764, 0.8736, 0.1279], ["Si", 0.9975, 0.0026, 0.0878], ["Si", 0.2583, 0.2451, 0.0857], ["Si", 0.9991, 0.5023, 0.0843], ["Si", 0.2484, 0.7535, 0.0855], ["Si", 0.4966, 0.9992, 0.0858], ["Si", 0.7458, 0.2551, 0.0857], ["Si", 0.4903, 0.5052, 0.0855], ["Si", 0.7516, 0.7503, 0.0851], ["Ge", 0.1339, 0.3723, 0.0448], ["Si", 0.3742, 0.1162, 0.0407], ["Ge", 0.0934, 0.8531, 0.0458], ["Si", 0.3792, 0.6396, 0.0409], ["Ge", 0.6001, 0.3659, 0.0431], ["Si", 0.8841, 0.138, 0.0462], ["Ge", 0.6119, 0.8643, 0.0432], ["Si", 0.8803, 0.635, 0.0407], ["Si", 0.0309, 0.2338, 0.0023], ["Ge", 0.2112, 0.9996, 0.0058], ["Si", 0.9938, 0.6828, 0.979], ["Ge", 0.244, 0.5172, 0.9997], ["Si", 0.5161, 0.2109, 0.9943], ["Ge", 0.7415, 0.0119, 0.0113], ["Si", 0.5138, 0.7357, 0.9906], ["Ge", 0.7131, 0.5238, 0.0081], ["O", 0.118, 0.1242, 0.9874], ["O", 0.8314, 0.4013, 0.8808], ["O", 0.0018, 0.6896, 0.6089], ["O", 0.379, 0.0393, 0.864], ["O", 0.0985, 0.0078, 0.8851], ["O", 0.0035, 0.7395, 0.5232], ["O", 0.7359, 0.8177, 0.7992], ["Ti", 0.5344, 0.0568, 0.6013], ["O", 0.7982, 0.1936, 0.7023], ["O", 0.8052, 0.7665, 0.466], ["O", 0.6352, 0.1224, 0.9874], ["Ti", 0.4421, 0.1581, 0.6934], ["Si", 0.5983, 0.9722, 0.5107], ["O", 0.5021, 0.0685, 0.7383], ["O", 0.9693, 0.4311, 0.6113], ["O", 0.8733, 0.3817, 0.4427], ["Ti", 0.7525, 0.4645, 0.7764], ["O", 0.4338, 0.7029, 0.5886], ["O", 0.465, 0.7911, 0.9471], ["Ti", 0.1349, 0.8678, 0.9185], ["O", 0.968, 0.9617, 0.4707], ["Ti", 0.3431, 0.3987, 0.5076], ["Ti", 0.922, 0.0827, 0.6903], ["O", 0.7439, 0.3543, 0.646], ["O", 0.7123, 0.4188, 0.7245], ["O", 0.9116, 0.1716, 0.8514], ["Ti", 0.3685, 0.7396, 0.7231], ["O", 0.4268, 0.4886, 0.4656], ["Ti", 0.2275, 0.9955, 0.8435], ["Ti", 0.8292, 0.0079, 0.5948], ["O", 0.5337, 0.036, 0.6618], ["O", 0.6659, 0.9662, 0.5995], ["O", 0.1371, 0.604, 0.8034], ["O", 0.7449, 0.3688, 0.5566], ["O", 0.7453, 0.3258, 0.8051], ["O", 0.0911, 0.2043, 0.7358], ["Ti", 0.2072, 0.1984, 0.7718], ["Ti", 0.933, 0.0099, 0.8582], ["Si", 0.7066, 0.3071, 0.6918], ["Ti", 0.363, 0.6223, 0.6338], ["Ti", 0.1342, 0.6398, 0.5003], ["O", 0.7878, 0.2038, 0.9233], ["O", 0.381, 0.5912, 0.693], ["O", 0.9127, 0.5105, 0.7676], ["O", 0.7086, 0.2419, 0.479], ["Si", 0.2821, 0.9262, 0.643], ["O", 0.3588, 0.2797, 0.8714], ["Ti", 0.304, 0.5341, 0.7941], ["Ti", 0.4119, 0.3244, 0.6042], ["O", 0.7462, 0.4321, 0.9646], ["Ti", 0.7066, 0.0533, 0.9229], ["O", 0.4046, 0.4445, 0.7589], ["O", 0.7141, 0.7025, 0.881], ["O", 0.0275, 0.8159, 0.9597], ["O", 0.4369, 0.4748, 0.6252], ["O", 0.2116, 0.8071, 0.7305], ["Ti", 0.5915, 0.9578, 0.7117], ["Ti", 0.0682, 0.8082, 0.5789], ["Si", 0.2272, 0.2997, 0.8503], ["O", 0.0366, 0.1608, 0.6594], ["O", 0.9325, 0.6201, 0.8482], ["O", 0.8689, 0.9879, 0.6479], ["O", 0.2193, 0.7211, 0.4625], ["O", 0.54, 0.0138, 0.9164], ["O", 0.5688, 0.0936, 0.5384], ["Ti", 0.887, 0.858, 0.5038], ["O", 0.7823, 0.9578, 0.9607], ["Ti", 0.4694, 0.173, 0.8929], ["O", 0.8475, 0.1674, 0.5877], ["O", 0.3127, 0.3269, 0.5613], ["O", 0.9906, 0.3158, 0.9631], ["Ti", 0.3133, 0.4396, 0.713], ["O", 0.9706, 0.827, 0.879], ["Ti", 0.8536, 0.8792, 0.766], ["O", 0.5617, 0.2693, 0.691], ["O", 0.4963, 0.8725, 0.5252], ["Ti", 0.3755, 0.8243, 0.5604], ["Ti", 0.1811, 0.217, 0.6795], ["Ti", 0.6407, 0.7213, 0.8315], ["O", 0.2314, 0.3524, 0.8027], ["O", 0.1437, 0.8539, 0.8177], ["O", 0.2412, 0.9381, 0.9553], ["O", 0.3372, 0.5369, 0.8515], ["O", 0.0343, 0.5483, 0.4672], ["O", 0.1504, 0.3895, 0.8804], ["Ti", 0.8521, 0.3535, 0.9343], ["Ti", 0.2387, 0.5244, 0.8963], ["O", 0.6136, 0.2034, 0.8703], ["O", 0.3788, 0.959, 0.6009], ["O", 0.5077, 0.8041, 0.8551], ["O", 0.7395, 0.9374, 0.5197], ["O", 0.2738, 0.8548, 0.8825], ["O", 0.9326, 0.9748, 0.8034], ["Ti", 0.0507, 0.5528, 0.6379], ["O", 0.156, 0.8972, 0.6184], ["O", 0.0128, 0.5889, 0.6918], ["O", 0.145, 0.667, 0.8927], ["O", 0.9424, 0.9188, 0.5638], ["O", 0.1287, 0.1198, 0.4417], ["O", 0.2333, 0.5227, 0.5196], ["O", 0.2782, 0.2852, 0.4725], ["O", 0.7801, 0.9867, 0.8785], ["O", 0.1951, 0.5145, 0.7405], ["O", 0.3396, 0.7981, 0.6606], ["Ti", 0.8728, 0.6926, 0.8929], ["O", 0.4673, 0.236, 0.9479], ["O", 0.6169, 0.6334, 0.9825], ["O", 0.1207, 0.6155, 0.9872], ["O", 0.5683, 0.0085, 0.4632], ["O", 0.3715, 0.6779, 0.7751], ["O", 0.6234, 0.6225, 0.4414], ["O", 0.176, 0.1665, 0.835], ["O", 0.2993, 0.497, 0.9478], ["Ti", 0.075, 0.7065, 0.8412], ["O", 0.2193, 0.7782, 0.5474], ["Ti", 0.8372, 0.3332, 0.6008], ["Ti", 0.6357, 0.2649, 0.531], ["Ti", 0.0347, 0.5968, 0.7481], ["O", 0.995, 0.9708, 0.727], ["O", 0.7528, 0.9453, 0.7258], ["O", 0.6552, 0.5789, 0.8025], ["Ti", 0.7745, 0.2641, 0.8564], ["O", 0.5141, 0.8184, 0.7224], ["O", 0.2774, 0.0359, 0.6765], ["O", 0.2264, 0.0268, 0.7796], ["O", 0.3771, 0.8797, 0.4368], ["O", 0.9134, 0.6159, 0.9424], ["O", 0.315, 0.2433, 0.726], ["O", 0.211, 0.5848, 0.624], ["O", 0.345, 0.2301, 0.6459], ["Ti", 0.1173, 0.8996, 0.7605], ["O", 0.5515, 0.2223, 0.5987], ["Ti", 0.4386, 0.8817, 0.8971], ["O", 0.1814, 0.3772, 0.6744], ["O", 0.5109, 0.3561, 0.5241], ["O", 0.9808, 0.7598, 0.764]]}, "structure_after_r2scan": {"lattice_angstrom": [[10.99, 0.0, 0.0], [0.0, 10.99, 0.0], [0.0, 0.0, 32.229]], "sites_fractional": [["Si", 0.0253, 0.0259, 0.4266], ["Si", 0.2315, 0.2263, 0.4289], ["Si", 0.9752, 0.4806, 0.4264], ["Si", 0.2782, 0.7799, 0.4198], ["Si", 0.4832, 0.975, 0.421], ["Si", 0.7659, 0.2818, 0.4336], ["Si", 0.5149, 0.5293, 0.4284], ["Si", 0.7343, 0.7143, 0.425], ["Ge", 0.1235, 0.3709, 0.3871], ["Si", 0.3775, 0.1284, 0.3854], ["Ge", 0.1209, 0.8786, 0.3832], ["Si", 0.382, 0.631, 0.3825], ["Ge", 0.6187, 0.3754, 0.3885], ["Si", 0.8734, 0.134, 0.3899], ["Ge", 0.6293, 0.865, 0.3836], ["Si", 0.8756, 0.6186, 0.3822], ["Si", 0.9974, 0.2491, 0.3422], ["Ge", 0.2524, 0.0042, 0.3403], ["Si", 0.9981, 0.7486, 0.341], ["Ge", 0.2507, 0.5005, 0.3424], ["Si", 0.5001, 0.2508, 0.3422], ["Ge", 0.7548, 0.0041, 0.3431], ["Si", 0.5023, 0.7493, 0.3388], ["Ge", 0.7462, 0.4956, 0.3406], ["Si", 0.1236, 0.1264, 0.2984], ["Si", 0.3764, 0.3736, 0.2984], ["Si", 0.1236, 0.6264, 0.2984], ["Si", 0.3764, 0.8736, 0.2984], ["Si", 0.6236, 0.1264, 0.2984], ["Si", 0.8764, 0.3736, 0.2984], ["Si", 0.6236, 0.6264, 0.2984], ["Si", 0.8764, 0.8736, 0.2984], ["Si", 0.9986, 0.0014, 0.2567], ["Si", 0.2514, 0.2486, 0.2567], ["Si", 0.9986, 0.5014, 0.2567], ["Si", 0.2514, 0.7486, 0.2567], ["Si", 0.4986, 0.0014, 0.2567], ["Si", 0.7514, 0.2486, 0.2567], ["Si", 0.4986, 0.5014, 0.2567], ["Si", 0.7514, 0.7486, 0.2567], ["Ge", 0.1236, 0.3736, 0.2141], ["Si", 0.3764, 0.1264, 0.2141], ["Ge", 0.1236, 0.8736, 0.2141], ["Si", 0.3764, 0.6264, 0.2141], ["Ge", 0.6236, 0.3736, 0.2141], ["Si", 0.8764, 0.1264, 0.2141], ["Ge", 0.6236, 0.8736, 0.2141], ["Si", 0.8764, 0.6264, 0.2141], ["Si", 0.9986, 0.2486, 0.1705], ["Ge", 0.2514, 0.0014, 0.1705], ["Si", 0.9986, 0.7486, 0.1705], ["Ge", 0.2514, 0.5014, 0.1705], ["Si", 0.4986, 0.2486, 0.1705], ["Ge", 0.7514, 0.0014, 0.1705], ["Si", 0.4986, 0.7486, 0.1705], ["Ge", 0.7514, 0.5014, 0.1705], ["Si", 0.1236, 0.1264, 0.1279], ["Si", 0.3764, 0.3736, 0.1279], ["Si", 0.1236, 0.6264, 0.1279], ["Si", 0.3764, 0.8736, 0.1279], ["Si", 0.6236, 0.1264, 0.1279], ["Si", 0.8764, 0.3736, 0.1279], ["Si", 0.6236, 0.6264, 0.1279], ["Si", 0.8764, 0.8736, 0.1279], ["Si", 0.9991, 0.0012, 0.0883], ["Si", 0.2606, 0.2431, 0.0856], ["Si", 0.0022, 0.4995, 0.0843], ["Si", 0.2449, 0.7555, 0.085], ["Si", 0.4978, 0.9978, 0.0856], ["Si", 0.7445, 0.2557, 0.0863], ["Si", 0.49, 0.5048, 0.0858], ["Si", 0.7544, 0.7484, 0.0844], ["Ge", 0.1378, 0.3708, 0.0441], ["Si", 0.3729, 0.1104, 0.0394], ["Ge", 0.0821, 0.8461, 0.0445], ["Si", 0.3789, 0.6404, 0.041], ["Ge", 0.5954, 0.3614, 0.0432], ["Si", 0.8852, 0.1395, 0.0481], ["Ge", 0.6178, 0.867, 0.0424], ["Si", 0.8799, 0.6253, 0.0395], ["Si", 0.0297, 0.2317, 0.0035], ["Ge", 0.2002, 0.9965, 0.0082], ["Si", 0.993, 0.6528, 0.9775], ["Ge", 0.2508, 0.5146, 0.9989], ["Si", 0.5165, 0.2065, 0.9942], ["Ge", 0.7464, 0.0174, 0.0119], ["Si", 0.5179, 0.7351, 0.9928], ["Ge", 0.7088, 0.5158, 0.0087], ["O", 0.1139, 0.1216, 0.9865], ["O", 0.8374, 0.4057, 0.8788], ["O", 0.0119, 0.709, 0.6092], ["O", 0.3978, 0.032, 0.8622], ["O", 0.1172, 0.003, 0.8841], ["O", 0.0118, 0.7438, 0.5233], ["O", 0.7626, 0.8084, 0.8031], ["Ti", 0.5643, 0.0591, 0.6005], ["O", 0.8398, 0.2039, 0.7055], ["O", 0.8167, 0.7587, 0.4647], ["O", 0.6414, 0.1269, 0.9862], ["Ti", 0.4744, 0.1535, 0.6916], ["Si", 0.6023, 0.9763, 0.5067], ["O", 0.5196, 0.0543, 0.7366], ["O", 0.9819, 0.4484, 0.609], ["O", 0.8718, 0.384, 0.4431], ["Ti", 0.7754, 0.4585, 0.7801], ["O", 0.4427, 0.7, 0.5841], ["O", 0.4707, 0.794, 0.9488], ["Ti", 0.1414, 0.8522, 0.9153], ["O", 0.9743, 0.9603, 0.4692], ["Ti", 0.3449, 0.3984, 0.5079], ["Ti", 0.9663, 0.0959, 0.694], ["O", 0.7689, 0.3589, 0.6484], ["O", 0.7336, 0.4216, 0.7271], ["O", 0.9351, 0.1763, 0.852], ["Ti", 0.3869, 0.7315, 0.7198], ["O", 0.4423, 0.4814, 0.4689], ["Ti", 0.2457, 0.9894, 0.8438], ["Ti", 0.8681, 0.0233, 0.6009], ["O", 0.5639, 0.028, 0.6607], ["O", 0.7064, 0.9842, 0.5969], ["O", 0.1573, 0.599, 0.8007], ["O", 0.7562, 0.3647, 0.5568], ["O", 0.766, 0.3158, 0.8047], ["O", 0.1126, 0.1913, 0.7308], ["Ti", 0.2278, 0.1904, 0.7684], ["Ti", 0.9507, 0.015, 0.8584], ["Si", 0.739, 0.3092, 0.6947], ["Ti", 0.3759, 0.6192, 0.6295], ["Ti", 0.1348, 0.6385, 0.4988], ["O", 0.8049, 0.214, 0.9221], ["O", 0.3976, 0.5845, 0.689], ["O", 0.9363, 0.5049, 0.7678], ["O", 0.703, 0.2504, 0.479], ["Si", 0.3075, 0.9236, 0.6394], ["O", 0.3729, 0.2727, 0.8683], ["Ti", 0.3231, 0.5266, 0.7923], ["Ti", 0.4315, 0.3244, 0.5961], ["O", 0.7353, 0.4255, 0.9633], ["Ti", 0.7237, 0.0644, 0.9236], ["O", 0.4249, 0.4371, 0.7573], ["O", 0.7475, 0.7072, 0.8881], ["O", 0.9961, 0.773, 0.9465], ["O", 0.4496, 0.4722, 0.6192], ["O", 0.2308, 0.8003, 0.7276], ["Ti", 0.6117, 0.9462, 0.7109], ["Ti", 0.0829, 0.8192, 0.5758], ["Si", 0.2412, 0.2923, 0.8476], ["O", 0.0735, 0.1556, 0.6553], ["O", 0.9475, 0.6161, 0.8484], ["O", 0.8975, 0.9964, 0.6543], ["O", 0.2193, 0.719, 0.461], ["O", 0.5572, 0.0106, 0.9154], ["O", 0.5774, 0.0924, 0.5376], ["Ti", 0.8906, 0.8583, 0.5015], ["O", 0.7977, 0.9703, 0.9615], ["Ti", 0.4827, 0.1686, 0.8925], ["O", 0.8882, 0.1829, 0.5925], ["O", 0.3065, 0.3236, 0.5626], ["O", 0.9877, 0.3189, 0.9658], ["Ti", 0.3331, 0.4347, 0.7108], ["O", 0.9929, 0.8248, 0.873], ["Ti", 0.8727, 0.8747, 0.7683], ["O", 0.5986, 0.2575, 0.6937], ["O", 0.5068, 0.8712, 0.5218], ["Ti", 0.3871, 0.8262, 0.5573], ["Ti", 0.2192, 0.206, 0.6748], ["Ti", 0.6732, 0.7135, 0.8377], ["O", 0.2469, 0.3444, 0.7996], ["O", 0.1703, 0.85, 0.8162], ["O", 0.2131, 0.9157, 0.9586], ["O", 0.3532, 0.5284, 0.8495], ["O", 0.0341, 0.5474, 0.4668], ["O", 0.1636, 0.3827, 0.8772], ["Ti", 0.8613, 0.378, 0.9349], ["Ti", 0.2509, 0.5178, 0.8938], ["O", 0.6281, 0.2024, 0.8718], ["O", 0.406, 0.956, 0.5988], ["O", 0.5342, 0.7919, 0.8575], ["O", 0.7432, 0.939, 0.5118], ["O", 0.2909, 0.8523, 0.885], ["O", 0.9473, 0.9781, 0.8032], ["Ti", 0.0605, 0.5716, 0.6356], ["O", 0.1803, 0.903, 0.6145], ["O", 0.0326, 0.5932, 0.6909], ["O", 0.1571, 0.6615, 0.8888], ["O", 0.958, 0.9311, 0.5634], ["O", 0.1322, 0.1205, 0.4418], ["O", 0.238, 0.5222, 0.5185], ["O", 0.2822, 0.286, 0.4721], ["O", 0.8002, 0.9935, 0.8793], ["O", 0.2126, 0.5049, 0.738], ["O", 0.3576, 0.7927, 0.657], ["Ti", 0.9059, 0.6871, 0.8974], ["O", 0.4683, 0.229, 0.947], ["O", 0.6182, 0.6308, 0.9831], ["O", 0.1325, 0.6181, 0.9848], ["O", 0.5606, 0.0219, 0.4613], ["O", 0.3889, 0.6689, 0.7715], ["O", 0.6272, 0.622, 0.4419], ["O", 0.1915, 0.1585, 0.832], ["O", 0.3052, 0.4936, 0.9458], ["Ti", 0.085, 0.7027, 0.8372], ["O", 0.2306, 0.7839, 0.5442], ["Ti", 0.8544, 0.3438, 0.6011], ["Ti", 0.6426, 0.2663, 0.5326], ["Ti", 0.0554, 0.5925, 0.7477], ["O", 0.0172, 0.9657, 0.7279], ["O", 0.7677, 0.9365, 0.7293], ["O", 0.6813, 0.5709, 0.809], ["Ti", 0.7924, 0.2618, 0.8589], ["O", 0.5352, 0.8043, 0.7181], ["O", 0.3046, 0.0317, 0.6735], ["O", 0.2488, 0.0226, 0.7766], ["O", 0.3747, 0.8827, 0.4369], ["O", 0.9297, 0.5631, 0.9404], ["O", 0.3402, 0.2329, 0.7238], ["O", 0.2214, 0.5871, 0.6207], ["O", 0.387, 0.2217, 0.6427], ["Ti", 0.1416, 0.894, 0.7593], ["O", 0.5833, 0.221, 0.5974], ["Ti", 0.4597, 0.8767, 0.8977], ["O", 0.2197, 0.3666, 0.6705], ["O", 0.5085, 0.3554, 0.5351], ["O", 0.0038, 0.7551, 0.7665]]}, "definitions": "The barrier for holes is the channel's valence edge less the insulator's, and that for electrons is the insulator's conduction edge less the channel's. By our own rule, the glass's valence edge passes over one filled level for every 20 anions, which in oxides usually puts it 0.2 to 0.7 eV under the highest, and with nitrogen can put it further. Its conduction edge passes over up to as many empty levels that are spread over fewer than ten atoms.", "run_times": ["r²SCAN and HSE06 on the channel's crystal in our DFT code (8 atoms): 120 s on 16 vCPUs (Intel Xeon).", "melt, quench and vibrations of the glass with PET-MAD, 6 runs (108 atoms): 3,238 to 3,544 s each on 4 vCPUs (AMD EPYC).", "r²SCAN relaxation of the glass in our DFT code, 6 runs (108 atoms): 211 to 749 s each on 16 vCPUs (AMD EPYC, Intel Xeon).", "levels of the glass in our DFT code, once with HSE06 and twice with dielectric-dependent PBE0, 6 runs (108 atoms): 334 to 877 s each on 16 vCPUs (AMD EPYC, Intel Xeon).", "melt and quench of the insulator on the channel with PET-MAD, 10 runs (224 atoms): 777 to 1,998 s each on 16 vCPUs (AMD EPYC, Intel Xeon).", "r²SCAN relaxation of the stack in our DFT code, 10 runs (224 atoms): 154 to 647 s each on 16 vCPUs (AMD EPYC, Intel Xeon)."]}